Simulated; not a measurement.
{"formula": "GaCrSe3", "space_group": "Cmc2_1", "property": "one free layer's structure and bands, and the energy to peel it off the crystal", "method": {"name": "r²SCAN+rVV10, with HSE06 for the gap that is marked so", "program": "dft", "known_error": "Layers with moments or a Hubbard U are all but untested against measurement, and in our tests of r²SCAN+rVV10 on others its exfoliation energies lay within the wide scatter of measurements for three crystals and 35% under the one measurement for a fourth, the gaps of 11 monolayers were on average a fifth narrower than tunnelling spectra give on a substrate (which itself narrows them), and the ionisation energies of three dichalcogenides were within 0.15 eV of the usual values on a substrate, so that with the narrow gaps their affinities came out 0.4 to 0.6 eV too large, while wide-gap BN's ionisation energy was 1.5 eV too small. Those tests were all without HSE06."}, "notes": ["The gap is called direct or indirect in the zone of the layer's magnetic cell.", "X lies along the layer's a, and Y along its b.", "The layer's values leave out spin–orbit coupling.", "The free layer keeps the order of spins that it has within the crystal, and no other was tried.", "The crystal's spins or orbitals distort it. The bulk structure given here averages that out, but the layer keeps it, and its strain and contacts are counted from the distorted crystal.", "The shortest contact between the crystal's layers is Se–Se.", "The layer was relaxed with about 14 Å of vacuum between its images, keeping its symmetry, and wasn't tested for distortions or unstable vibrations. Its cell is converged to about 0.3% by its stress, with any steps made between relaxations in fixed cells.", "The space group and the ground state are the bulk crystal's, as are the sizes of the errors in the later notes, though their warnings about the method hold for the layer too.", "The remaining notes are on the crystal's structure and ground state.", "Without a U, the gap in r²SCAN+rVV10 of a compound with moments on an open d shell can be several times too narrow.", "r²SCAN+rVV10 can choose the wrong magnetic order, or give one to a crystal that really has none."], "caution": "Some of these results are doubtful; see the notes after them.", "values": {"exfoliation_energy_meV_per_Å2": 18.9, "exfoliation_energy_meV_per_atom": 44, "layer_band_gap_eV": 1.24, "layer_gap_is_direct": false, "layer_least_direct_gap_eV": 1.41, "layer_valence_top_at": "Γ", "layer_conduction_bottom_at": "X", "layer_band_gap_hse06_eV": 1.73, "layer_ionisation_energy_eV": 5.97, "layer_electron_affinity_eV": 4.73, "layer_magnetic_order": "antiferromagnetic", "layer_thickness_between_outermost_nuclei_Å": 7.09, "layer_strain_when_freed_percent": {"least": -0.2, "greatest": 0.1}, "layer_spacing_in_the_crystal_Å": 9.63, "shortest_contact_between_layers_Å": 3.84}, "structure": {"free_layer": {"layer_group_in_its_standard_setting": "pm11", "cell": {"a": 3.759, "b": 12.314, "gamma": 90.0}, "columns": ["element", "x", "y", "height_Å", "moment_within_its_sphere_μB"], "atoms": [["Ga", 0.0, 0.0296, -2.479, 0.0], ["Ga", 0.0, 0.5296, -2.479, 0.0], ["Ga", 0.5, 0.2807, 2.488, 0.01], ["Ga", 0.5, 0.7807, 2.488, -0.01], ["Cr", 0.5, 0.3122, -1.529, 2.9], ["Cr", 0.5, 0.8122, -1.529, -2.9], ["Cr", 0.0, 0.0634, 1.527, 2.92], ["Cr", 0.0, 0.5634, 1.527, -2.92], ["Se", 0.5, 0.4432, -3.546, -0.05], ["Se", 0.5, 0.9432, -3.546, 0.05], ["Se", 0.0, 0.2195, -2.765, -0.08], ["Se", 0.0, 0.7195, -2.765, 0.08], ["Se", 0.0, 0.4249, -0.413, -0.03], ["Se", 0.0, 0.9249, -0.413, 0.03], ["Se", 0.5, 0.1759, 0.421, -0.08], ["Se", 0.5, 0.6759, 0.421, 0.08], ["Se", 0.5, 0.4704, 2.768, 0.08], ["Se", 0.5, 0.9704, 2.768, -0.08], ["Se", 0.0, 0.1936, 3.546, -0.04], ["Se", 0.0, 0.6936, 3.546, 0.04]], "relaxed_in": "r²SCAN+rVV10"}, "bulk_crystal": {"cell": {"a": 3.768, "b": 19.269, "c": 6.153}, "sites": [["Ga", "4a", 0, 0.1202, 0], ["Cr", "4a", 0, 0.3289, 0.0662], ["Se", "4a", 0, 0.1071, 0.3806], ["Se", "4a", 0, 0.2279, 0.7922], ["Se", "4a", 0, 0.4343, 0.3252]], "relaxed_in": "r²SCAN+rVV10", "starting_structure": "a calculated one from the Alexandria database"}}, "ground_state": {"method": "r²SCAN+rVV10", "program": "dft", "energy_above_hull_meV_per_atom": 8, "magnetic_order": "antiferromagnetic"}, "notes_on_the_results": {"notes": ["Where the edges lie is less sure than the gap, since other valleys may come close.", "In HSE06, by the DFT code, at the same positions and without spin–orbit coupling, the layer's gap is 1.73 eV. The crystal's gap in HSE06 is 1.54 eV.", "The cell given is the layer's magnetic one, with 2 times the area of its chemical cell.", "The remaining notes are on the crystal's structure and ground state.", "The crystal lies 8 meV per atom above another structure of this formula, a measured one (COD 1540345) in space group Pnma.", "In its magnetic order, a distortion shifts atoms by up to 0.01 Å, which is averaged out in the structure that is given."]}, "run_times": {"this_property": ["r²SCAN+rVV10 single point, 8 runs (20 atoms, spin-polarised): from 14 s to 20 s (both of those: 36 k-points) on 16 vCPUs (AMD EPYC), summing to 2.3 min.", "r²SCAN+rVV10 relaxation in a fixed cell, 4 runs (20 atoms, 12 k-points, spin-polarised, cell with vacuum, 4 steps): 22 to 24 s each on 16 vCPUs (AMD EPYC), summing to 93 s.", "r²SCAN+rVV10 single point with band energies, 3 runs (20 atoms, 12 k-points, spin-polarised, cell with vacuum): from 36 s (bands at 10 k-points) to 99 s (bands at 50 k-points) on 16 vCPUs (AMD EPYC), summing to 3.9 min.", "HSE06 single point with band energies (20 atoms, 6 k-points, bands at 5 k-points, spin-polarised, cell with vacuum): 63 s on 32 vCPUs (AMD EPYC).", "HSE06 single point with band energies (20 atoms, 20 k-points, bands at 3 k-points, spin-polarised): 95 s on 16 vCPUs (AMD EPYC).", "PBEsol+U single point, 2 runs (20 atoms, spin-polarised): 15 s (4 k-points, cell with vacuum) and 21 s (10 k-points) on 4 vCPUs (AMD EPYC).", "HSE06 single point (20 atoms, 6 k-points, spin-polarised, cell with vacuum): 27 s on 32 vCPUs (AMD EPYC).", "HSE06 single point (20 atoms, 20 k-points, spin-polarised): 48 s on 16 vCPUs (AMD EPYC).", "Together these used 3.5 vCPU-hours."]}}